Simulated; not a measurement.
{"material": "amorphous SiO₂/largely crystalline HfO₂ with an oxide layer of 75% Sm and 25% Ti", "family": "dipole layers between amorphous silica and largely crystalline hafnia", "design": {"dopant": "Ti", "codopant": "Sm", "share": 75}, "added_cations_1e14_per_cm2": {"Sm": 5.44, "Ti": 1.81}, "method": "Learned potentials made this structure. NEP89 quenched the two films, and PET-MAD relaxed them, and then, with every mass set to 25 u, melted the middle of the stack at 5000 K, held it at 3200 K for 4.5 ps, cooled it to 1400 K in 9 ps and then to 100 K, and relaxed it. r²SCAN in our DFT code at 500 eV (PAW, Γ point, dipole correction) then relaxed it for up to 12 steps, towards 0.12 eV/Å. Atoms tagged 0 stayed where the potentials put them, and those tagged 2 moved as one body. The undoped stacks' and crystalline oxides' values were calculated beforehand in our DFT code, with the same PAW files. A threshold shift is the vacuum step of a blank, which is the same stack with a layer of HfO₂, less this stack's. The learned potential is poor for open 4f shells, so it melted Y in place of Sm, and only the DFT relaxation tells the two apart. There Sm is trivalent, with its 4f electrons held in the core, so their levels are left out of the gap.", "check_against_measurements": "This method missed its check: for six elements, differences between mean shifts were 0.32 V off, where 0.25 was allowed and predicting no change gives 0.44. That supports a large change's direction, and not its size. The other quantities are unchecked. No measured shift was compared for Sm. Measured with Ti alone, in other stacks: about +0.25 V for 1 nm of its oxide (Maeng et al., Applied Physics Letters 96, 082905, 2010).", "limits": "There is no silicon channel, gate metal or fixed charge, and the layer was put at the interface by hand. The potentials have no explicit long-range electrostatics. PET-MAD's energies favour large dipoles more than r²SCAN's do, so it probably exaggerates differences between layers. The slab's free faces can set its gap. The melt's height is fixed by an assumed volume for each oxide, which the added thickness mostly repeats.", "note": "This is one small glass. Its step scatters from glass to glass by 0.6 to 1.2 V, depending on the layer, so only the mean of many is a prediction. A state's shares are as our DFT code divides it among the atoms, and another division would give other shares.", "caution": "Some of these results are doubtful; see the notes after them.", "zero_of_the_shifts": "The blank only adds HfO₂ to HfO₂, which should shift nothing, yet its vacuum step lies 0.26 ± 0.05 V from that of the stack with no layer, for an unknown cause. So the zero of these shifts is unsure by about that much, and those from the blank were mostly more negative than the measured ones.", "threshold_shift_of_all_cells_V": {"mean": -0.375, "standard_error": 0.073, "cells": 128, "mean_from_the_stack_with_no_layer": -0.11}, "r2SCAN": {"vacuum_step_hafnia_less_silica_eV": -1.949, "slab_gap_eV": 3.215, "highest_filled_state_shares": {"O": 0.95, "Si": 0.03, "Hf": 0.0, "Sm": 0.02, "Ti": 0.0}, "lowest_empty_state_shares": {"O": 0.26, "Si": 0.0, "Hf": 0.05, "Sm": 0.02, "Ti": 0.67}, "threshold_shift_V": -0.054, "largest_force_left_eV_per_angstrom": 0.108, "dopants": {"Sm": {"effective_coordination_number": 4.9, "oxygen_bond_angstrom": 2.304, "share_of_its_oxygens_on_Si": 0.67, "share_of_its_oxygens_on_Hf": 0.29}, "Ti": {"effective_coordination_number": 3.96, "oxygen_bond_angstrom": 1.814, "share_of_its_oxygens_on_Si": 0.12, "share_of_its_oxygens_on_Hf": 0.75}}, "Si_O_Si_bridges": 40, "oxygens_on_one_Si": 15, "O_O_bonds": 0}, "structure_from_the_learned_potentials": {"cell_angstrom": [10.5, 10.5, 30.0], "elements": "O O Si O Si Si Si O O O O Si O O O O O O O Si O Si O Si O Si Si O O Si O Si O O O O O Si O O Si O Si Si O O Si O O O O Si Si O O O Si O Si O O O O O O O O Si O Si Si O Hf O O Hf O Hf O O Hf O Hf O O O O O Hf Hf O O Hf O O O O Hf O O Hf O O O O O O O Hf Hf O O O O Hf O Hf O Hf Hf O O Hf Hf Hf O O Hf O O Hf O Hf O O O O Hf O Hf O O O O O O Sm Sm O O O O O O O Sm O Sm O Ti O Ti O Sm Sm", "tags": "011100011011011010010101011011011011110001000101111110110001100010011101221111111222212112211211212112111122122121222221122211212222211122112121111111111111111111111", "positions_angstrom": [[1.367, 3.552, 9.332], [1.052, 4.752, 11.834], [6.316, 3.666, 10.263], [6.626, 7.649, 14.645], [2.68, 0.043, 7.537], [1.785, 3.06, 7.836], [7.221, 2.867, 6.221], [4.343, 8.88, 13.386], [8.705, 8.695, 11.064], [1.906, 1.447, 7.769], [6.401, 9.812, 11.884], [4.099, 7.62, 12.396], [5.672, 4.278, 8.924], [6.12, 10.44, 14.546], [5.449, 6.724, 12.392], [3.459, 10.0, 8.883], [4.411, 0.837, 12.59], [0.466, 3.497, 6.911], [2.461, 7.602, 8.863], [9.852, 1.082, 11.959], [6.526, 1.433, 5.82], [1.147, 7.85, 15.113], [8.234, 2.994, 7.573], [7.647, 9.92, 10.862], [9.153, 5.465, 6.843], [6.604, 6.495, 13.554], [8.749, 2.66, 14.456], [6.089, 9.77, 7.054], [8.452, 0.824, 11.166], [5.386, 10.13, 13.167], [8.081, 5.749, 9.161], [10.369, 8.817, 11.079], [0.184, 2.31, 11.306], [5.876, 3.805, 6.434], [2.814, 2.716, 11.443], [0.252, 7.326, 11.448], [2.302, 4.533, 14.175], [1.393, 3.345, 10.978], [10.291, 7.312, 8.156], [7.688, 7.738, 7.631], [4.943, 3.433, 7.744], [9.533, 4.034, 14.497], [8.811, 6.591, 7.964], [9.366, 3.856, 6.691], [3.839, 0.305, 6.389], [3.802, 8.331, 10.985], [5.399, 0.698, 6.786], [8.028, 6.291, 12.888], [0.679, 6.543, 14.174], [5.344, 2.504, 10.764], [2.832, 6.674, 12.707], [1.705, 5.619, 13.178], [5.798, 3.618, 14.299], [5.242, 8.067, 8.844], [7.538, 4.054, 11.096], [9.563, 1.503, 13.544], [3.756, 8.474, 9.415], [8.5, 3.417, 5.301], [6.584, 8.789, 8.221], [4.735, 3.386, 13.11], [2.899, 6.706, 18.808], [1.533, 9.385, 7.24], [3.312, 3.668, 7.534], [7.314, 9.8, 9.27], [5.168, 3.157, 15.727], [0.505, 9.265, 9.633], [5.182, 1.82, 7.976], [9.468, 8.336, 17.322], [7.174, 2.773, 14.067], [4.282, 2.312, 12.003], [1.046, 8.33, 8.419], [0.153, 10.176, 11.98], [8.313, 9.459, 23.164], [4.815, 0.395, 24.692], [6.55, 6.256, 19.105], [1.278, 10.443, 19.368], [1.194, 9.14, 20.966], [4.799, 5.178, 19.26], [10.048, 1.018, 19.058], [4.696, 6.628, 20.713], [10.088, 2.488, 20.607], [10.06, 5.327, 22.883], [1.309, 4.208, 23.168], [3.063, 0.071, 22.88], [3.061, 5.319, 22.874], [9.953, 8.868, 18.869], [10.063, 0.076, 22.872], [1.2, 4.925, 17.123], [1.218, 5.115, 19.183], [6.563, 6.795, 24.265], [1.311, 0.393, 24.693], [3.064, 4.012, 19.05], [5.012, 10.259, 19.13], [1.308, 2.835, 24.643], [4.902, 8.357, 17.394], [8.204, 4.42, 17.298], [4.808, 2.837, 24.646], [8.285, 5.136, 19.208], [3.061, 2.793, 22.686], [8.274, 7.31, 17.104], [6.53, 2.506, 20.565], [8.31, 5.647, 24.699], [4.78, 1.352, 20.415], [1.351, 3.898, 21.006], [1.329, 6.607, 20.732], [1.357, 1.367, 20.851], [10.062, 8.05, 22.686], [6.562, 8.048, 22.682], [6.558, 7.699, 20.573], [10.063, 6.797, 24.271], [4.812, 5.646, 24.688], [1.436, 10.189, 17.261], [10.063, 2.8, 22.685], [8.285, 1.373, 20.881], [3.063, 6.792, 24.261], [3.062, 8.044, 22.678], [10.064, 1.543, 24.266], [6.564, 0.076, 22.875], [6.563, 1.541, 24.27], [3.034, 2.605, 20.534], [6.866, 1.175, 18.787], [8.313, 0.394, 24.692], [1.312, 9.458, 23.164], [3.062, 1.542, 24.271], [10.055, 7.626, 20.602], [4.801, 3.882, 21.019], [8.312, 8.089, 24.638], [3.038, 7.853, 20.574], [4.811, 8.087, 24.636], [8.314, 2.835, 24.64], [4.812, 4.204, 23.168], [6.563, 5.323, 22.876], [8.312, 4.21, 23.17], [4.716, 0.499, 17.244], [8.317, 6.63, 20.837], [10.101, 3.809, 19.165], [1.314, 8.087, 24.637], [4.814, 9.458, 23.164], [6.74, 9.14, 19.069], [8.371, 10.441, 19.447], [1.314, 5.646, 24.694], [2.125, 1.889, 15.896], [6.557, 2.797, 22.689], [8.408, 9.174, 21.029], [8.755, 1.905, 15.913], [0.191, 7.631, 16.477], [9.045, 5.87, 11.157], [0.056, 0.503, 15.66], [2.639, 1.459, 18.728], [4.912, 9.127, 20.994], [8.186, 3.908, 20.919], [8.927, 9.782, 16.76], [6.283, 3.714, 18.948], [3.115, 9.408, 19.23], [2.643, 7.535, 15.661], [2.924, 4.004, 16.078], [9.997, 6.286, 18.95], [9.742, 5.446, 16.118], [6.139, 5.168, 14.389], [3.658, 7.159, 17.14], [4.406, 5.501, 17.146], [2.905, 0.777, 17.048], [0.816, 9.308, 14.601], [6.913, 2.655, 17.037], [6.655, 8.999, 16.144]]}, "structure_after_r2SCAN": {"cell_angstrom": [10.5, 10.5, 30.0], "elements": "O O Si O Si Si Si O O O O Si O O O O O O O Si O Si O Si O Si Si O O Si O Si O O O O O Si O O Si O Si Si O O Si O O O O Si Si O O O Si O Si O O O O O O O O Si O Si Si O Hf O O Hf O Hf O O Hf O Hf O O O O O Hf Hf O O Hf O O O O Hf O O Hf O O O O O O O Hf Hf O O O O Hf O Hf O Hf Hf O O Hf Hf Hf O O Hf O O Hf O Hf O O O O Hf O Hf O O O O O O Sm Sm O O O O O O O Sm O Sm O Ti O Ti O Sm Sm", "tags": "011100011011011010010101011011011011110001000101111110110001100010011101221111111222212112211211212112111122122121222221122211212222211122112121111111111111111111111", "positions_angstrom": [[1.367, 3.552, 9.332], [1.121, 4.66, 11.755], [6.318, 3.577, 10.224], [6.364, 7.464, 14.591], [2.68, 0.043, 7.537], [1.785, 3.06, 7.836], [7.221, 2.867, 6.221], [4.355, 8.816, 13.363], [8.738, 8.662, 11.06], [1.906, 1.447, 7.769], [6.449, 9.754, 11.904], [4.086, 7.558, 12.372], [5.672, 4.278, 8.924], [6.14, 10.348, 14.573], [5.391, 6.595, 12.311], [3.459, 10.0, 8.883], [4.462, 0.785, 12.603], [0.466, 3.497, 6.911], [2.461, 7.602, 8.863], [9.865, 1.01, 11.85], [6.526, 1.433, 5.82], [1.028, 7.567, 14.976], [8.234, 2.994, 7.573], [7.669, 9.868, 10.848], [9.153, 5.465, 6.843], [6.533, 6.354, 13.478], [8.66, 2.492, 14.278], [6.089, 9.77, 7.054], [8.473, 0.781, 11.061], [5.419, 10.06, 13.171], [8.081, 5.749, 9.161], [10.399, 8.772, 11.07], [0.185, 2.262, 11.257], [5.876, 3.805, 6.434], [2.818, 2.539, 11.337], [0.313, 7.296, 11.425], [2.376, 4.333, 14.021], [1.424, 3.25, 10.934], [10.291, 7.312, 8.156], [7.688, 7.738, 7.631], [4.943, 3.433, 7.744], [9.382, 3.888, 14.184], [8.811, 6.591, 7.964], [9.366, 3.856, 6.691], [3.839, 0.305, 6.389], [3.789, 8.311, 10.984], [5.399, 0.698, 6.786], [7.999, 6.297, 12.888], [0.623, 6.25, 14.054], [5.362, 2.359, 10.634], [2.819, 6.616, 12.709], [1.753, 5.468, 13.1], [5.735, 3.47, 14.145], [5.242, 8.067, 8.844], [7.529, 3.924, 11.095], [9.493, 1.347, 13.415], [3.756, 8.474, 9.415], [8.5, 3.417, 5.301], [6.584, 8.789, 8.221], [4.754, 3.378, 12.875], [2.447, 6.365, 18.593], [1.533, 9.385, 7.24], [3.312, 3.668, 7.534], [7.314, 9.8, 9.27], [5.023, 2.926, 15.499], [0.505, 9.265, 9.633], [5.182, 1.82, 7.976], [9.302, 8.045, 17.164], [7.063, 2.528, 13.967], [4.306, 2.197, 11.88], [1.046, 8.33, 8.419], [0.202, 10.141, 11.945], [8.087, 8.87, 23.007], [4.589, -0.194, 24.534], [6.373, 5.749, 18.95], [1.053, 9.952, 19.241], [0.954, 8.603, 20.819], [4.665, 4.628, 19.096], [9.836, 0.553, 18.933], [4.434, 6.103, 20.473], [9.874, 1.98, 20.452], [9.834, 4.738, 22.726], [1.082, 3.619, 23.011], [2.837, -0.518, 22.723], [2.835, 4.73, 22.716], [9.79, 8.419, 18.735], [9.837, -0.512, 22.715], [0.958, 4.521, 16.972], [0.988, 4.645, 19.018], [6.337, 6.206, 24.108], [1.085, -0.196, 24.536], [2.851, 3.583, 18.898], [4.812, 9.718, 19.019], [1.082, 2.247, 24.485], [4.626, 7.943, 17.508], [7.948, 4.027, 17.148], [4.582, 2.248, 24.489], [8.091, 4.594, 19.081], [2.834, 2.204, 22.529], [8.103, 7.038, 16.909], [6.309, 1.95, 20.408], [8.084, 5.058, 24.542], [4.541, 0.833, 20.266], [1.119, 3.36, 20.84], [1.086, 6.062, 20.621], [1.155, 0.841, 20.723], [9.835, 7.461, 22.528], [6.336, 7.459, 22.524], [6.357, 7.163, 20.408], [9.836, 6.208, 24.113], [4.586, 5.057, 24.53], [1.255, 9.728, 17.129], [9.837, 2.212, 22.528], [8.061, 0.825, 20.761], [2.837, 6.203, 24.104], [2.836, 7.456, 22.52], [9.837, 0.955, 24.109], [6.338, -0.513, 22.717], [6.337, 0.953, 24.113], [2.808, 2.111, 20.37], [6.641, 0.637, 18.65], [8.087, -0.195, 24.535], [1.086, 8.87, 23.006], [2.836, 0.953, 24.113], [9.828, 7.1, 20.442], [4.595, 3.338, 20.863], [8.085, 7.5, 24.481], [2.78, 7.343, 20.407], [4.585, 7.498, 24.478], [8.088, 2.246, 24.483], [4.585, 3.615, 23.01], [6.337, 4.734, 22.719], [8.086, 3.622, 23.013], [4.524, 0.031, 17.116], [8.106, 6.072, 20.703], [9.874, 3.317, 19.008], [1.088, 7.498, 24.479], [4.587, 8.869, 23.007], [6.566, 8.628, 18.941], [8.172, 9.944, 19.321], [1.088, 5.057, 24.537], [1.97, 1.419, 15.744], [6.331, 2.208, 22.532], [8.199, 8.612, 20.872], [8.75, 1.772, 15.743], [0.021, 7.376, 16.301], [9.119, 5.747, 11.172], [-0.084, 0.205, 15.465], [2.389, 1.042, 18.571], [4.711, 8.572, 20.838], [7.977, 3.342, 20.78], [8.736, 9.527, 16.739], [6.111, 3.186, 18.801], [2.881, 9.002, 19.175], [2.516, 7.284, 15.558], [2.754, 3.585, 15.965], [9.754, 5.81, 18.769], [9.477, 5.182, 15.976], [6.196, 4.979, 14.3], [3.411, 6.76, 17.068], [4.201, 5.112, 17.095], [2.71, 0.311, 16.933], [0.709, 8.984, 14.373], [6.733, 2.126, 16.767], [6.415, 8.736, 16.192]]}, "notes_on_the_results": {"known_limit": "Where our DFT code holds a lanthanide's 4f shell in the core, it uses pslibrary's PAW files with an added f projector. That projector was set by agreement with VASP, so a repeat in VASP isn't wholly independent. "}, "run_times": ["melt and quench of 2 cells with the learned potential PET-MAD, 64 runs (165 atoms): 2,816 to 5,030 s each on 4 vCPUs (AMD EPYC, Intel Xeon).", "r²SCAN relaxation in our DFT code, 128 runs (165 atoms): 167 to 1,316 s each on 16 vCPUs (AMD EPYC, Intel Xeon).", "HSE06 single point in our DFT code, 4 runs (165 atoms): 504 to 948 s each on 16 vCPUs (AMD EPYC, Intel Xeon)."]}